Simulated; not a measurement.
{"material": "amorphous Al₂Hf₂O₇ on InGaAs₂", "family": "amorphous oxides melted in DFT on cubic channels", "design": {"channel": "InGaAs2", "host": "Al", "guest": "Hf", "share": 0.5, "nitrogen": 0}, "what": "one periodic stack of amorphous Al₂Hf₂O₇ and InGaAs₂(001), with two interfaces", "formula": "Al28Ga24Hf28In24As40O110", "method": "A stack is periodic, with two abrupt interfaces on InGaAs₂(001), and has no native oxide, interlayer, hydrogen or fixed charge. Both of the channel's faces end in Ga and In. The insulator has just enough extra anions to take the electrons of the faces' cut bonds. The channel is an unstrained, ordered cell of eight atoms, and not a random alloy. The insulator was first melted and quenched between the faces by the learned potential PET-MAD. It was melted again by Langevin dynamics in r²SCAN (420 eV, Γ point, steps of 3 fs, every mass set to 25 u), for 3.6 ps at 4500 K, and cooled over 8.1 ps. The channel was held as the potential had left it, and its outer three planes were freed below 1100 K. Then r²SCAN relaxed it for up to about eight steps at one k-point, with the channel's inner planes held, and lined up the two sides by the potentials at their atoms. The insulator's edges are medians over 6 cells of the glass alone, which PET-MAD quenched and r²SCAN relaxed. They are from PBE0 with 1/ε∞ of exact exchange, in one snapshot of PET-MAD's zero-point and 300 K vibrations. The channel's edges are HSE06's at r²SCAN's lattice, with the valence edge raised as spin–orbit coupling raises r²SCAN's. The code is our DFT code, but for the channel's lattice and spin–orbit shift and the glass's ε∞, which are VASP's.", "check_against_measurements": {"summary": "This method failed its check, on eight pairs whose measured values were already known, all by internal photoemission in one group. The insulator's conduction edge over the channel's valence edge was 0.46 eV off about its mean miss (root mean square), where 0.35 was asked. The same stacks gave about 0.6 without the DFT melt, and one value for every pair would give 0.22. The edge lay 0.4 eV too low on silicon, on average, with ZrO₂'s 0.9 eV too low, and 0.4 eV too high on Ge and GaAs. Barriers for holes weren't scored. The channel's gap, which the barrier for electrons subtracts, is unchecked, as are the density, the permittivity and the bonds.", "properties": {}}, "caveats": ["The channel's faces keep much of the shape that the potential gave them. In trials, about three quarters of silicon's bonds to the insulator outlasted the DFT melt, and a third of Ge's and GaAs's. A silica-rich glass may melt only in part, as half or more of a silica layer's bonds outlasted it too.", "A stack has a gap if r²SCAN gives it over 0.3 eV at its one k-point. The others are averaged in, and the mean is unsound if they are the majority.", "By our own rule, a cell is partly crystallised if its cations' strongest Bragg peak is over half a perfect crystal's. Glassy ones have 0.15 to 0.4 of it, and some lie between.", "The hybrid's gaps of these glasses can miss those of real films by about 2 eV either way. Silica's is 9.9 eV against a measured 8.9 (Afanas'ev and Stesmans, 2000)."], "against_photoemission": "This very pair wasn't compared. In the check's Al₂O₃ on InGaAs₂, without the DFT melt, the insulator's conduction edge over the channel's valence edge is 0.27 eV below one group's measured value, and the barrier for holes is 1.33 eV above what follows from that group's gap of the insulator. In the check's HfO₂ on InGaAs₂, without the DFT melt, the insulator's conduction edge over the channel's valence edge is within 0.1 eV of one group's measured value, and the barrier for holes is 0.55 eV above what follows from that group's gap of the insulator. This design may miss by another amount.", "this_stack": {"electron_barrier_ev": 2.811, "hole_barrier_ev": 3.311, "r2scan_gap_at_one_k_point_ev": 0.225}, "mean_of_all_stacks": {"electron_barrier_ev": 3.178, "hole_barrier_ev": 2.944, "percent_with_a_gap": 75.0}, "partly_crystallised": false, "strongest_bragg_peak_of_the_cations": 0.144, "mean_atom_of_the_channel_faces": {"bonds_to_insulator_anions": 2.312, "bonds_to_insulator_cations": 0.25, "bonds_along_the_face": 0.0, "share_with_under_four_bonds": 0.062}, "largest_force_left_ev_angstrom": 0.16, "without_the_dft_melt": {"electron_barrier_ev": 3.041, "hole_barrier_ev": 3.081}, "share_of_face_bonds_that_outlasted_the_dft_melt": 0.33, "share_of_insulator_bonds_that_outlasted_it": 0.1, "oxygen_oxygen_bonds": 0, "structure_from_learned_potential": {"lattice_angstrom": [[11.782, 0.0, 0.0], [0.0, 11.782, 0.0], [0.0, 0.0, 31.815]], "sites_fractional": [["Ga", 0.9888, 0.0107, 0.4514], ["In", 0.2384, 0.2336, 0.4761], ["Ga", 0.9772, 0.4505, 0.4653], ["In", 0.2601, 0.8046, 0.4814], ["Ga", 0.5105, 0.9922, 0.4548], ["In", 0.7226, 0.2473, 0.4711], ["Ga", 0.4577, 0.4834, 0.4403], ["In", 0.7869, 0.765, 0.4693], ["As", 0.1111, 0.3535, 0.4177], ["As", 0.3798, 0.1251, 0.419], ["As", 0.1179, 0.8723, 0.4184], ["As", 0.3682, 0.6541, 0.4185], ["As", 0.6098, 0.3666, 0.4138], ["As", 0.8699, 0.1442, 0.414], ["As", 0.6223, 0.8531, 0.4164], ["As", 0.8976, 0.6196, 0.4228], ["Ga", 0.9965, 0.2463, 0.3679], ["In", 0.249, 0.9994, 0.371], ["Ga", 0.0027, 0.747, 0.3717], ["In", 0.2433, 0.4993, 0.373], ["Ga", 0.4933, 0.2439, 0.3687], ["In", 0.7479, 0.9974, 0.3719], ["Ga", 0.4987, 0.747, 0.369], ["In", 0.753, 0.5043, 0.3727], ["As", 0.1151, 0.125, 0.324], ["As", 0.385, 0.375, 0.324], ["As", 0.1151, 0.625, 0.324], ["As", 0.385, 0.875, 0.324], ["As", 0.6151, 0.125, 0.324], ["As", 0.885, 0.375, 0.324], ["As", 0.6151, 0.625, 0.324], ["As", 0.885, 0.875, 0.324], ["Ga", 0.0, 0.0, 0.2777], ["In", 0.25, 0.25, 0.2777], ["Ga", 0.0, 0.5, 0.2777], ["In", 0.25, 0.75, 0.2777], ["Ga", 0.5, 0.0, 0.2777], ["In", 0.75, 0.25, 0.2777], ["Ga", 0.5, 0.5, 0.2777], ["In", 0.75, 0.75, 0.2777], ["As", 0.1151, 0.375, 0.2314], ["As", 0.385, 0.125, 0.2314], ["As", 0.1151, 0.875, 0.2314], ["As", 0.385, 0.625, 0.2314], ["As", 0.6151, 0.375, 0.2314], ["As", 0.885, 0.125, 0.2314], ["As", 0.6151, 0.875, 0.2314], ["As", 0.885, 0.625, 0.2314], ["Ga", 0.0, 0.25, 0.1852], ["In", 0.25, 0.0, 0.1852], ["Ga", 0.0, 0.75, 0.1852], ["In", 0.25, 0.5, 0.1852], ["Ga", 0.5, 0.25, 0.1852], ["In", 0.75, 0.0, 0.1852], ["Ga", 0.5, 0.75, 0.1852], ["In", 0.75, 0.5, 0.1852], ["As", 0.1151, 0.125, 0.1389], ["As", 0.385, 0.375, 0.1389], ["As", 0.1151, 0.625, 0.1389], ["As", 0.385, 0.875, 0.1389], ["As", 0.6151, 0.125, 0.1389], ["As", 0.885, 0.375, 0.1389], ["As", 0.6151, 0.625, 0.1389], ["As", 0.885, 0.875, 0.1389], ["Ga", 0.0004, 0.9973, 0.0935], ["In", 0.2479, 0.2557, 0.0934], ["Ga", 0.0077, 0.5027, 0.0918], ["In", 0.2487, 0.7503, 0.0893], ["Ga", 0.503, 0.9931, 0.0925], ["In", 0.7558, 0.2466, 0.0945], ["Ga", 0.5062, 0.501, 0.0929], ["In", 0.7454, 0.7532, 0.0905], ["As", 0.1367, 0.3941, 0.0442], ["As", 0.3915, 0.1295, 0.0508], ["As", 0.1081, 0.8795, 0.043], ["As", 0.3919, 0.6177, 0.045], ["As", 0.6411, 0.3875, 0.0483], ["As", 0.8922, 0.1261, 0.0483], ["As", 0.6051, 0.8675, 0.0411], ["As", 0.8922, 0.6312, 0.0461], ["Ga", 0.0199, 0.256, 0.0086], ["In", 0.2242, 0.0424, 0.0085], ["Ga", 0.9871, 0.7586, 0.9937], ["In", 0.3129, 0.4719, 0.9883], ["Ga", 0.5226, 0.253, 0.0118], ["In", 0.7278, 0.025, 0.0077], ["Ga", 0.4922, 0.7183, 0.9871], ["In", 0.8117, 0.4697, 0.9993], ["O", 0.0927, 0.5337, 0.5847], ["O", 0.2663, 0.0426, 0.9448], ["O", 0.1068, 0.6287, 0.7844], ["O", 0.6573, 0.6437, 0.6707], ["O", 0.0959, 0.0705, 0.4903], ["O", 0.4105, 0.5989, 0.948], ["O", 0.2993, 0.8279, 0.8254], ["O", 0.9072, 0.3589, 0.5675], ["O", 0.024, 0.9957, 0.9451], ["O", 0.383, 0.5105, 0.5479], ["O", 0.0602, 0.1898, 0.5639], ["Al", 0.203, 0.4533, 0.8889], ["Al", 0.428, 0.339, 0.9216], ["O", 0.2379, 0.4228, 0.7611], ["O", 0.4037, 0.9303, 0.497], ["Al", 0.5556, 0.9987, 0.8584], ["Hf", 0.6773, 0.1212, 0.7216], ["Al", 0.2647, 0.0617, 0.7314], ["Al", 0.7372, 0.5289, 0.6455], ["Al", 0.6236, 0.8189, 0.5674], ["Hf", 0.4362, 0.7176, 0.8132], ["O", 0.6144, 0.4326, 0.6771], ["Al", 0.1194, 0.5124, 0.7449], ["O", 0.4849, 0.0582, 0.8135], ["O", 0.3566, 0.4151, 0.4766], ["Hf", 0.9961, 0.5282, 0.6414], ["O", 0.1246, 0.0763, 0.7172], ["Al", 0.0624, 0.169, 0.8492], ["O", 0.3485, 0.0207, 0.6848], ["Al", 0.1981, 0.908, 0.8583], ["Al", 0.0574, 0.2348, 0.6616], ["O", 0.846, 0.4441, 0.6684], ["O", 0.5038, 0.8245, 0.7661], ["Hf", 0.7245, 0.7643, 0.8032], ["O", 0.6848, 0.0763, 0.8648], ["O", 0.7898, 0.6002, 0.5395], ["Hf", 0.6137, 0.3876, 0.7422], ["O", 0.5158, 0.7232, 0.5684], ["Al", 0.562, 0.9624, 0.7788], ["O", 0.4474, 0.6957, 0.8775], ["O", 0.4274, 0.5591, 0.6342], ["Hf", 0.7675, 0.6767, 0.9203], ["O", 0.1134, 0.2062, 0.7977], ["O", 0.8529, 0.6094, 0.6211], ["O", 0.4759, 0.501, 0.7294], ["O", 0.6843, 0.4509, 0.6017], ["O", 0.6103, 0.8816, 0.828], ["O", 0.0968, 0.6809, 0.645], ["O", 0.7957, 0.1685, 0.5231], ["O", 0.2471, 0.3375, 0.537], ["Hf", 0.13, 0.6983, 0.5649], ["O", 0.6349, 0.0655, 0.4802], ["O", 0.007, 0.2679, 0.7154], ["Hf", 0.665, 0.1648, 0.9205], ["O", 0.8672, 0.4383, 0.8529], ["O", 0.0846, 0.678, 0.9626], ["O", 0.7593, 0.9867, 0.6962], ["Al", 0.8328, 0.7073, 0.5765], ["Hf", 0.8242, 0.0411, 0.8261], ["O", 0.1267, 0.1743, 0.9803], ["O", 0.1551, 0.8547, 0.5333], ["O", 0.4801, 0.9787, 0.9028], ["O", 0.4346, 0.6983, 0.6903], ["O", 0.0608, 0.3681, 0.6327], ["Al", 0.5246, 0.5888, 0.9072], ["O", 0.1504, 0.0537, 0.8699], ["O", 0.8481, 0.6256, 0.8076], ["O", 0.3913, 0.8117, 0.959], ["O", 0.0526, 0.4841, 0.8974], ["O", 0.3124, 0.1761, 0.7613], ["O", 0.1174, 0.9473, 0.6227], ["Al", 0.8935, 0.9488, 0.9301], ["O", 0.0479, 0.2312, 0.9012], ["Hf", 0.2857, 0.6562, 0.6596], ["Al", 0.0801, 0.6308, 0.9124], ["O", 0.7398, 0.8156, 0.5302], ["Hf", 0.4049, 0.8518, 0.7148], ["Al", 0.341, 0.5396, 0.7525], ["O", 0.6132, 0.6775, 0.9491], ["O", 0.7287, 0.796, 0.608], ["O", 0.8987, 0.8346, 0.6753], ["O", 0.5507, 0.8889, 0.6671], ["O", 0.2804, 0.3824, 0.9277], ["O", 0.946, 0.1584, 0.6404], ["Hf", 0.9913, 0.542, 0.8264], ["Hf", 0.0702, 0.8362, 0.6679], ["O", 0.5157, 0.2291, 0.9064], ["O", 0.6644, 0.5648, 0.884], ["O", 0.6136, 0.3703, 0.5207], ["O", 0.285, 0.694, 0.5959], ["Al", 0.456, 0.4264, 0.8319], ["O", 0.9021, 0.947, 0.8743], ["O", 0.4486, 0.3538, 0.9766], ["O", 0.8716, 0.8039, 0.9524], ["Al", 0.2539, 0.4888, 0.513], ["O", 0.3854, 0.2995, 0.8184], ["Hf", 0.7219, 0.509, 0.8269], ["Hf", 0.7659, 0.4391, 0.5434], ["Hf", 0.2544, 0.0516, 0.629], ["O", 0.9985, 0.6862, 0.871], ["O", 0.5972, 0.966, 0.5571], ["O", 0.235, 0.5643, 0.7082], ["Al", 0.5206, 0.5704, 0.6793], ["O", 0.8701, 0.8717, 0.8012], ["Al", 0.1212, 0.0988, 0.929], ["Hf", 0.4503, 0.3468, 0.5388], ["O", 0.2253, 0.607, 0.898], ["O", 0.0158, 0.5169, 0.7044], ["O", 0.5546, 0.2328, 0.7552], ["O", 0.7465, 0.7962, 0.7396], ["O", 0.8645, 0.9344, 0.4778], ["Al", 0.3312, 0.7102, 0.9158], ["O", 0.9101, 0.0154, 0.561], ["O", 0.9999, 0.4396, 0.7762], ["O", 0.2141, 0.6393, 0.5118], ["Hf", 0.0833, 0.3612, 0.5658], ["O", 0.9723, 0.7502, 0.5689], ["Al", 0.941, 0.8164, 0.8492], ["Hf", 0.8829, 0.9102, 0.7356], ["O", 0.2482, 0.8128, 0.6812], ["Hf", 0.886, 0.1811, 0.5842], ["Hf", 0.7567, 0.0028, 0.5217], ["O", 0.9161, 0.1687, 0.8389], ["Al", 0.4424, 0.1851, 0.7875], ["O", 0.7577, 0.4637, 0.7614], ["O", 0.2566, 0.8443, 0.9031], ["O", 0.7894, 0.761, 0.8663], ["O", 0.7717, 0.2866, 0.9126], ["O", 0.2578, 0.0472, 0.5645], ["O", 0.0883, 0.4493, 0.5075], ["O", 0.7005, 0.0346, 0.7778], ["O", 0.185, 0.3902, 0.8411], ["Hf", 0.6138, 0.3029, 0.6299], ["Hf", 0.4319, 0.0349, 0.5485], ["O", 0.6102, 0.643, 0.8077], ["Hf", 0.8914, 0.396, 0.7262], ["O", 0.1954, 0.1923, 0.6465], ["O", 0.8449, 0.535, 0.9383], ["O", 0.5804, 0.1598, 0.6687], ["O", 0.929, 0.347, 0.9741], ["O", 0.4267, 0.1827, 0.521], ["Hf", 0.0858, 0.0121, 0.5488], ["Al", 0.36, 0.9356, 0.9289], ["O", 0.3244, 0.6986, 0.7618], ["Al", 0.4179, 0.6225, 0.5825], ["O", 0.7528, 0.2746, 0.7221], ["O", 0.3942, 0.5465, 0.8079], ["O", 0.7279, 0.2154, 0.6024], ["O", 0.0846, 0.8532, 0.8276], ["O", 0.5911, 0.4083, 0.8089], ["Al", 0.0384, 0.1537, 0.7511], ["Al", 0.2363, 0.3076, 0.7972], ["O", 0.921, 0.0645, 0.7633], ["O", 0.5232, 0.0173, 0.7285], ["O", 0.477, 0.3044, 0.5967], ["O", 0.0509, 0.8437, 0.7335], ["Al", 0.4966, 0.0344, 0.6648], ["O", 0.4686, 0.4524, 0.8865], ["O", 0.8374, 0.3991, 0.4848], ["Hf", 0.9227, 0.3575, 0.9098], ["O", 0.7718, 0.0277, 0.9442], ["Hf", 0.1785, 0.7915, 0.7769], ["Hf", 0.7084, 0.8173, 0.6711], ["O", 0.6237, 0.1603, 0.9837], ["O", 0.43, 0.0434, 0.6133], ["O", 0.2804, 0.9246, 0.7531]]}, "structure_after_r2scan_melt": {"lattice_angstrom": [[11.782, 0.0, 0.0], [0.0, 11.782, 0.0], [0.0, 0.0, 31.815]], "sites_fractional": [["Ga", 0.9806, 0.0104, 0.4625], ["In", 0.2403, 0.2303, 0.4739], ["Ga", 0.9436, 0.4653, 0.4838], ["In", 0.2676, 0.7786, 0.4657], ["Ga", 0.5132, 0.9732, 0.4611], ["In", 0.7283, 0.2122, 0.4651], ["Ga", 0.4498, 0.4977, 0.47], ["In", 0.7839, 0.7524, 0.4717], ["As", 0.0668, 0.3376, 0.4335], ["As", 0.3819, 0.1166, 0.4237], ["As", 0.107, 0.8782, 0.421], ["As", 0.3848, 0.6365, 0.4169], ["As", 0.594, 0.3746, 0.4301], ["As", 0.8747, 0.1287, 0.4125], ["As", 0.6326, 0.8557, 0.4157], ["As", 0.894, 0.6127, 0.4214], ["Ga", 0.9985, 0.2496, 0.3675], ["In", 0.2478, 0.997, 0.3725], ["Ga", 0.0017, 0.7467, 0.373], ["In", 0.2531, 0.5114, 0.3709], ["Ga", 0.4955, 0.2477, 0.3743], ["In", 0.7464, 0.993, 0.3691], ["Ga", 0.5087, 0.7532, 0.3679], ["In", 0.7444, 0.4953, 0.3765], ["As", 0.1151, 0.125, 0.324], ["As", 0.385, 0.375, 0.324], ["As", 0.1151, 0.625, 0.324], ["As", 0.385, 0.875, 0.324], ["As", 0.6151, 0.125, 0.324], ["As", 0.885, 0.375, 0.324], ["As", 0.6151, 0.625, 0.324], ["As", 0.885, 0.875, 0.324], ["Ga", 0.0, 0.0, 0.2777], ["In", 0.25, 0.25, 0.2777], ["Ga", 0.0, 0.5, 0.2777], ["In", 0.25, 0.75, 0.2777], ["Ga", 0.5, 0.0, 0.2777], ["In", 0.75, 0.25, 0.2777], ["Ga", 0.5, 0.5, 0.2777], ["In", 0.75, 0.75, 0.2777], ["As", 0.1151, 0.375, 0.2314], ["As", 0.385, 0.125, 0.2314], ["As", 0.1151, 0.875, 0.2314], ["As", 0.385, 0.625, 0.2314], ["As", 0.6151, 0.375, 0.2314], ["As", 0.885, 0.125, 0.2314], ["As", 0.6151, 0.875, 0.2314], ["As", 0.885, 0.625, 0.2314], ["Ga", 0.0, 0.25, 0.1852], ["In", 0.25, 0.0, 0.1852], ["Ga", 0.0, 0.75, 0.1852], ["In", 0.25, 0.5, 0.1852], ["Ga", 0.5, 0.25, 0.1852], ["In", 0.75, 0.0, 0.1852], ["Ga", 0.5, 0.75, 0.1852], ["In", 0.75, 0.5, 0.1852], ["As", 0.1151, 0.125, 0.1389], ["As", 0.385, 0.375, 0.1389], ["As", 0.1151, 0.625, 0.1389], ["As", 0.385, 0.875, 0.1389], ["As", 0.6151, 0.125, 0.1389], ["As", 0.885, 0.375, 0.1389], ["As", 0.6151, 0.625, 0.1389], ["As", 0.885, 0.875, 0.1389], ["Ga", 0.9927, 0.0056, 0.0924], ["In", 0.2524, 0.2473, 0.0911], ["Ga", 0.0012, 0.499, 0.0915], ["In", 0.2417, 0.7588, 0.0904], ["Ga", 0.4921, 0.0015, 0.0923], ["In", 0.7454, 0.2561, 0.0897], ["Ga", 0.5102, 0.4984, 0.0931], ["In", 0.7531, 0.745, 0.0905], ["As", 0.1173, 0.3737, 0.044], ["As", 0.376, 0.1147, 0.0408], ["As", 0.1174, 0.9002, 0.0435], ["As", 0.3836, 0.6176, 0.0494], ["As", 0.6215, 0.3916, 0.0391], ["As", 0.8711, 0.1206, 0.0431], ["As", 0.615, 0.8811, 0.0473], ["As", 0.901, 0.6299, 0.0424], ["Ga", 0.9989, 0.2429, 0.0028], ["In", 0.2126, 0.0372, 0.9837], ["Ga", 0.9894, 0.7912, 0.9992], ["In", 0.2857, 0.4705, 0.9994], ["Ga", 0.4968, 0.2531, 0.0032], ["In", 0.7049, 0.0257, 0.9936], ["Ga", 0.4841, 0.7555, 0.0106], ["In", 0.7863, 0.5087, 0.9858], ["O", 0.1949, 0.2457, 0.6262], ["O", 0.1823, 0.9432, 0.922], ["O", 0.2167, 0.8929, 0.729], ["O", 0.9354, 0.28, 0.6539], ["O", 0.7293, 0.6297, 0.7228], ["O", 0.3744, 0.3357, 0.9729], ["O", 0.4229, 0.7083, 0.882], ["O", 0.0306, 0.2631, 0.5628], ["O", 0.6594, 0.9555, 0.93], ["O", 0.4142, 0.5722, 0.6132], ["O", 0.3151, 0.4178, 0.4857], ["Al", 0.5191, 0.5128, 0.786], ["Al", 0.0916, 0.8316, 0.899], ["O", 0.57, 0.4313, 0.6593], ["O", 0.497, 0.7875, 0.578], ["Al", 0.6612, 0.3416, 0.7907], ["Hf", 0.905, 0.6509, 0.729], ["Al", 0.7756, 0.9582, 0.7328], ["Al", 0.5399, 0.9775, 0.7141], ["Al", 0.096, 0.134, 0.5431], ["Hf", 0.6681, 0.749, 0.8209], ["O", 0.1767, 0.3449, 0.7223], ["Al", 0.2457, 0.572, 0.7925], ["O", 0.9043, 0.3394, 0.9715], ["O", 0.4373, 0.5831, 0.5234], ["Hf", 0.3042, 0.937, 0.6712], ["O", 0.1739, 0.5393, 0.7473], ["Al", 0.3947, 0.1232, 0.7561], ["O", 0.7394, 0.6514, 0.5848], ["Al", 0.419, 0.5766, 0.9131], ["Al", 0.4495, 0.5204, 0.6647], ["O", 0.0879, 0.4592, 0.5165], ["O", 0.4623, 0.2525, 0.8949], ["Hf", 0.0341, 0.891, 0.7054], ["O", 0.4485, 0.011, 0.9001], ["O", 0.8779, 0.6315, 0.6604], ["Hf", 0.8009, 0.2433, 0.7079], ["O", 0.1496, 0.4725, 0.427], ["Al", 0.6107, 0.0049, 0.8082], ["O", 0.7177, 0.5935, 0.8523], ["O", 0.5798, 0.8429, 0.731], ["Hf", 0.8067, 0.8285, 0.9227], ["O", 0.842, 0.7493, 0.8084], ["O", 0.9965, 0.5013, 0.5901], ["O", 0.3013, 0.0423, 0.6225], ["O", 0.8997, 0.5936, 0.5187], ["O", 0.0454, 0.737, 0.7245], ["O", 0.1687, 0.6512, 0.4974], ["O", 0.7205, 0.966, 0.5919], ["O", 0.946, 0.751, 0.5797], ["Hf", 0.5356, 0.7372, 0.5231], ["O", 0.6196, 0.0619, 0.494], ["O", 0.6732, 0.8367, 0.5154], ["Hf", 0.5223, 0.8546, 0.9037], ["O", 0.1041, 0.5181, 0.9225], ["O", 0.0858, 0.8829, 0.8415], ["O", 0.0039, 0.5066, 0.706], ["Al", 0.5209, 0.8218, 0.6291], ["Hf", 0.0615, 0.4141, 0.7676], ["O", 0.0876, 0.16, 0.966], ["O", 0.5128, 0.9641, 0.6481], ["O", 0.4598, 0.811, 0.9596], ["O", 0.6136, 0.4427, 0.7523], ["O", 0.7116, 0.2382, 0.7576], ["Al", 0.3312, 0.2821, 0.9234], ["O", 0.9676, 0.4187, 0.8691], ["O", 0.5285, 0.6054, 0.6993], ["O", 0.8352, 0.9672, 0.8763], ["O", 0.1522, 0.4811, 0.8239], ["O", 0.9167, 0.0884, 0.8186], ["O", 0.0835, 0.107, 0.4888], ["Al", 0.8638, 0.1125, 0.8706], ["O", 0.9775, 0.191, 0.8933], ["Hf", 0.1502, 0.3936, 0.5864], ["Al", 0.1193, 0.4381, 0.8779], ["O", 0.8703, 0.921, 0.4932], ["Hf", 0.9185, 0.8955, 0.8268], ["Al", 0.6837, 0.5997, 0.9079], ["O", 0.3724, 0.4577, 0.8828], ["O", 0.434, 0.848, 0.4908], ["O", 0.8577, 0.8368, 0.72], ["O", 0.8337, 0.1455, 0.5165], ["O", 0.2818, 0.1359, 0.9303], ["O", 0.1074, 0.4253, 0.6488], ["Hf", 0.8575, 0.5146, 0.8356], ["Hf", 0.8153, 0.7551, 0.6261], ["O", 0.7793, 0.3804, 0.8215], ["O", 0.8693, 0.0794, 0.7278], ["O", 0.9316, 0.8778, 0.6466], ["O", 0.3801, 0.7931, 0.6491], ["Al", 0.6186, 0.723, 0.7062], ["O", 0.6777, 0.021, 0.6947], ["O", 0.1879, 0.3144, 0.9], ["O", 0.1871, 0.1052, 0.8631], ["Al", 0.1944, 0.5093, 0.4806], ["O", 0.7625, 0.4622, 0.9178], ["Hf", 0.8658, 0.327, 0.9121], ["Hf", 0.7437, 0.5313, 0.5453], ["Hf", 0.2751, 0.682, 0.6136], ["O", 0.3074, 0.593, 0.951], ["O", 0.7884, 0.4038, 0.598], ["O", 0.5754, 0.4354, 0.5656], ["Al", 0.4298, 0.483, 0.5669], ["O", 0.3956, 0.0289, 0.71], ["Al", 0.1235, 0.1758, 0.91], ["Hf", 0.6303, 0.33, 0.6134], ["O", 0.5544, 0.5673, 0.9311], ["O", 0.0887, 0.0995, 0.7059], ["O", 0.0833, 0.7491, 0.9546], ["O", 0.7862, 0.4176, 0.6912], ["O", 0.6599, 0.6176, 0.5014], ["Al", 0.1723, 0.6408, 0.9332], ["O", 0.5265, 0.0525, 0.7668], ["O", 0.1901, 0.7208, 0.887], ["O", 0.3327, 0.3689, 0.5789], ["Hf", 0.3361, 0.1873, 0.5961], ["O", 0.2452, 0.1726, 0.5408], ["Al", 0.2895, 0.0165, 0.891], ["Hf", 0.0561, 0.6272, 0.5512], ["O", 0.7389, 0.9427, 0.7874], ["Hf", 0.8569, 0.2681, 0.5603], ["Hf", 0.7424, 0.9921, 0.5293], ["O", 0.7616, 0.1951, 0.9003], ["Al", 0.4304, 0.3501, 0.8522], ["O", 0.308, 0.9052, 0.8477], ["O", 0.776, 0.667, 0.946], ["O", 0.6646, 0.7593, 0.8878], ["O", 0.3397, 0.272, 0.8217], ["O", 0.0411, 0.0237, 0.572], ["O", 0.2057, 0.5537, 0.5771], ["O", 0.6875, 0.22, 0.6613], ["O", 0.1019, 0.2526, 0.7969], ["Hf", 0.6407, 0.0737, 0.6318], ["Hf", 0.0523, 0.8807, 0.6002], ["O", 0.9338, 0.5336, 0.7804], ["Hf", 0.0007, 0.129, 0.7656], ["O", 0.5478, 0.3933, 0.8226], ["O", 0.8708, 0.8784, 0.9764], ["O", 0.7196, 0.1939, 0.5844], ["O", 0.2627, 0.7173, 0.8043], ["O", 0.1659, 0.768, 0.576], ["Hf", 0.2041, 0.9073, 0.7923], ["Al", 0.303, 0.7573, 0.8551], ["O", 0.6488, 0.7666, 0.6521], ["Al", 0.658, 0.4982, 0.7037], ["O", 0.9454, 0.7983, 0.8887], ["O", 0.5589, 0.6502, 0.7947], ["O", 0.5087, 0.1968, 0.6092], ["O", 0.1452, 0.8919, 0.6539], ["O", 0.37, 0.4891, 0.7769], ["Al", 0.2234, 0.1871, 0.8193], ["Al", 0.1656, 0.518, 0.6908], ["O", 0.0336, 0.9511, 0.7708], ["O", 0.2666, 0.072, 0.7845], ["O", 0.1885, 0.6379, 0.6599], ["O", 0.3284, 0.4664, 0.6887], ["Al", 0.3264, 0.3843, 0.7349], ["O", 0.5664, 0.8824, 0.8361], ["O", 0.8231, 0.3819, 0.514], ["Hf", 0.5801, 0.1279, 0.9035], ["O", 0.6229, 0.1128, 0.8448], ["Hf", 0.0922, 0.2493, 0.6777], ["Hf", 0.9234, 0.459, 0.6491], ["O", 0.5921, 0.1625, 0.9694], ["O", 0.3951, 0.258, 0.7366], ["O", 0.9618, 0.2837, 0.7373]]}, "structure_after_r2scan": {"lattice_angstrom": [[11.782, 0.0, 0.0], [0.0, 11.782, 0.0], [0.0, 0.0, 31.815]], "sites_fractional": [["Ga", 0.9867, 0.0032, 0.4623], ["In", 0.2473, 0.2229, 0.4729], ["Ga", 0.9492, 0.4585, 0.4862], ["In", 0.2708, 0.7692, 0.4626], ["Ga", 0.5213, 0.965, 0.4616], ["In", 0.7245, 0.2007, 0.4669], ["Ga", 0.455, 0.4841, 0.4689], ["In", 0.7826, 0.7446, 0.4713], ["As", 0.0654, 0.3294, 0.4368], ["As", 0.3941, 0.1108, 0.4249], ["As", 0.1115, 0.8746, 0.4202], ["As", 0.3923, 0.63, 0.4167], ["As", 0.6031, 0.3665, 0.4289], ["As", 0.8775, 0.1243, 0.4139], ["As", 0.6364, 0.8503, 0.4153], ["As", 0.9013, 0.6107, 0.4232], ["Ga", 0.9978, 0.25, 0.3689], ["In", 0.2504, 0.0008, 0.3734], ["Ga", 0.9974, 0.7439, 0.3726], ["In", 0.2494, 0.5045, 0.3727], ["Ga", 0.4975, 0.2465, 0.3744], ["In", 0.7467, 0.9945, 0.3688], ["Ga", 0.5057, 0.7515, 0.3688], ["In", 0.7474, 0.5003, 0.3768], ["As", 0.1151, 0.125, 0.324], ["As", 0.385, 0.375, 0.324], ["As", 0.1151, 0.625, 0.324], ["As", 0.385, 0.875, 0.324], ["As", 0.6151, 0.125, 0.324], ["As", 0.885, 0.375, 0.324], ["As", 0.6151, 0.625, 0.324], ["As", 0.885, 0.875, 0.324], ["Ga", 0.0, 0.0, 0.2777], ["In", 0.25, 0.25, 0.2777], ["Ga", 0.0, 0.5, 0.2777], ["In", 0.25, 0.75, 0.2777], ["Ga", 0.5, 0.0, 0.2777], ["In", 0.75, 0.25, 0.2777], ["Ga", 0.5, 0.5, 0.2777], ["In", 0.75, 0.75, 0.2777], ["As", 0.1151, 0.375, 0.2314], ["As", 0.385, 0.125, 0.2314], ["As", 0.1151, 0.875, 0.2314], ["As", 0.385, 0.625, 0.2314], ["As", 0.6151, 0.375, 0.2314], ["As", 0.885, 0.125, 0.2314], ["As", 0.6151, 0.875, 0.2314], ["As", 0.885, 0.625, 0.2314], ["Ga", 0.0, 0.25, 0.1852], ["In", 0.25, 0.0, 0.1852], ["Ga", 0.0, 0.75, 0.1852], ["In", 0.25, 0.5, 0.1852], ["Ga", 0.5, 0.25, 0.1852], ["In", 0.75, 0.0, 0.1852], ["Ga", 0.5, 0.75, 0.1852], ["In", 0.75, 0.5, 0.1852], ["As", 0.1151, 0.125, 0.1389], ["As", 0.385, 0.375, 0.1389], ["As", 0.1151, 0.625, 0.1389], ["As", 0.385, 0.875, 0.1389], ["As", 0.6151, 0.125, 0.1389], ["As", 0.885, 0.375, 0.1389], ["As", 0.6151, 0.625, 0.1389], ["As", 0.885, 0.875, 0.1389], ["Ga", 0.9947, 0.0058, 0.0914], ["In", 0.2519, 0.2467, 0.0911], ["Ga", 0.0044, 0.4987, 0.0913], ["In", 0.2472, 0.7547, 0.0915], ["Ga", 0.4934, 0.0028, 0.0925], ["In", 0.7445, 0.2579, 0.09], ["Ga", 0.5055, 0.4994, 0.0923], ["In", 0.7546, 0.7459, 0.0911], ["As", 0.1188, 0.3737, 0.0426], ["As", 0.3747, 0.1154, 0.042], ["As", 0.1228, 0.8989, 0.0442], ["As", 0.3779, 0.6138, 0.0471], ["As", 0.6247, 0.3942, 0.0394], ["As", 0.8729, 0.1262, 0.0418], ["As", 0.6133, 0.8766, 0.0477], ["As", 0.9011, 0.6301, 0.0428], ["Ga", 0.997, 0.2489, 0.9981], ["In", 0.2091, 0.035, 0.9834], ["Ga", 0.9955, 0.787, 0.001], ["In", 0.2706, 0.4733, 0.9923], ["Ga", 0.4937, 0.2566, 0.0056], ["In", 0.7083, 0.0252, 0.9973], ["Ga", 0.4824, 0.7551, 0.0075], ["In", 0.7939, 0.504, 0.9882], ["O", 0.2019, 0.2434, 0.626], ["O", 0.1913, 0.9397, 0.9235], ["O", 0.2303, 0.8981, 0.7319], ["O", 0.9514, 0.2849, 0.6603], ["O", 0.7402, 0.6442, 0.723], ["O", 0.3748, 0.3355, 0.9728], ["O", 0.4348, 0.7243, 0.8836], ["O", 0.0363, 0.2569, 0.5637], ["O", 0.6691, 0.9665, 0.9337], ["O", 0.4253, 0.556, 0.6159], ["O", 0.32, 0.4095, 0.4827], ["Al", 0.5292, 0.5153, 0.7918], ["Al", 0.101, 0.8307, 0.9012], ["O", 0.5835, 0.4188, 0.6666], ["O", 0.4878, 0.7586, 0.5785], ["Al", 0.6927, 0.3624, 0.7992], ["Hf", 0.9179, 0.6538, 0.7269], ["Al", 0.7963, 0.9602, 0.7369], ["Al", 0.556, 0.9702, 0.7277], ["Al", 0.1047, 0.1285, 0.5437], ["Hf", 0.6755, 0.752, 0.8247], ["O", 0.189, 0.3401, 0.7269], ["Al", 0.261, 0.5745, 0.7952], ["O", 0.9107, 0.3504, 0.9663], ["O", 0.4501, 0.5648, 0.5233], ["Hf", 0.3147, 0.9383, 0.6748], ["O", 0.1883, 0.5398, 0.7494], ["Al", 0.4082, 0.1216, 0.7567], ["O", 0.7517, 0.6406, 0.5897], ["Al", 0.4334, 0.5933, 0.914], ["Al", 0.4633, 0.5109, 0.6668], ["O", 0.0986, 0.4526, 0.5207], ["O", 0.4717, 0.262, 0.8986], ["Hf", 0.0493, 0.8912, 0.7083], ["O", 0.4608, 0.0208, 0.8972], ["O", 0.8931, 0.6376, 0.6615], ["Hf", 0.8131, 0.2572, 0.7121], ["O", 0.1476, 0.4666, 0.4301], ["Al", 0.6312, 0.0072, 0.8142], ["O", 0.7293, 0.6008, 0.8566], ["O", 0.5642, 0.828, 0.7358], ["Hf", 0.8173, 0.8386, 0.9255], ["O", 0.8558, 0.7408, 0.8149], ["O", 0.0055, 0.5033, 0.593], ["O", 0.3204, 0.0489, 0.629], ["O", 0.9082, 0.5849, 0.5221], ["O", 0.0633, 0.7354, 0.7253], ["O", 0.1763, 0.645, 0.4977], ["O", 0.7766, 0.9342, 0.5947], ["O", 0.9586, 0.7539, 0.5803], ["Hf", 0.5365, 0.726, 0.5218], ["O", 0.6317, 0.0498, 0.494], ["O", 0.6743, 0.8308, 0.5201], ["Hf", 0.5317, 0.8649, 0.9059], ["O", 0.1497, 0.5103, 0.933], ["O", 0.0964, 0.8821, 0.8436], ["O", 0.0189, 0.5079, 0.707], ["Al", 0.532, 0.8305, 0.6236], ["Hf", 0.0726, 0.4164, 0.7692], ["O", 0.0843, 0.1589, 0.9609], ["O", 0.5539, 0.9773, 0.6225], ["O", 0.4617, 0.8355, 0.961], ["O", 0.6396, 0.4616, 0.7598], ["O", 0.7323, 0.2569, 0.7648], ["Al", 0.3342, 0.2683, 0.9257], ["O", 0.9844, 0.4617, 0.8775], ["O", 0.5437, 0.6028, 0.6981], ["O", 0.8473, 0.9712, 0.8796], ["O", 0.1666, 0.4877, 0.8276], ["O", 0.9144, 0.0836, 0.8185], ["O", 0.0867, 0.0945, 0.491], ["Al", 0.8354, 0.1182, 0.8668], ["O", 0.9662, 0.2066, 0.8872], ["Hf", 0.1586, 0.3948, 0.5863], ["Al", 0.1395, 0.4474, 0.8828], ["O", 0.8776, 0.9136, 0.4929], ["Hf", 0.9307, 0.8973, 0.8303], ["Al", 0.6957, 0.61, 0.9126], ["O", 0.388, 0.4816, 0.8812], ["O", 0.4374, 0.838, 0.4894], ["O", 0.879, 0.8411, 0.7269], ["O", 0.8343, 0.1375, 0.5189], ["O", 0.2979, 0.1269, 0.9344], ["O", 0.1259, 0.4273, 0.6501], ["Hf", 0.8809, 0.5507, 0.8384], ["Hf", 0.8246, 0.7605, 0.6232], ["O", 0.8067, 0.3956, 0.8344], ["O", 0.8736, 0.0885, 0.7291], ["O", 0.9457, 0.8763, 0.6511], ["O", 0.3989, 0.808, 0.65], ["Al", 0.6236, 0.7269, 0.7044], ["O", 0.6859, 0.9927, 0.6999], ["O", 0.1963, 0.3117, 0.9009], ["O", 0.1908, 0.1087, 0.8648], ["Al", 0.1998, 0.5004, 0.4826], ["O", 0.7567, 0.469, 0.9241], ["Hf", 0.8627, 0.3451, 0.9061], ["Hf", 0.7497, 0.5203, 0.5489], ["Hf", 0.2981, 0.6819, 0.6128], ["O", 0.3289, 0.6181, 0.9537], ["O", 0.8013, 0.3907, 0.6005], ["O", 0.5935, 0.4299, 0.5706], ["Al", 0.4455, 0.4718, 0.5689], ["O", 0.4248, 0.0282, 0.7115], ["Al", 0.108, 0.184, 0.9052], ["Hf", 0.6401, 0.3151, 0.6202], ["O", 0.565, 0.5951, 0.9365], ["O", 0.0974, 0.1049, 0.7098], ["O", 0.0909, 0.7489, 0.9556], ["O", 0.7968, 0.4273, 0.6931], ["O", 0.6676, 0.612, 0.5051], ["Al", 0.1906, 0.6505, 0.937], ["O", 0.5398, 0.056, 0.7746], ["O", 0.1991, 0.7179, 0.8879], ["O", 0.3334, 0.3688, 0.5762], ["Hf", 0.3424, 0.188, 0.5961], ["O", 0.2529, 0.166, 0.5415], ["Al", 0.2963, 0.0178, 0.8924], ["Hf", 0.0654, 0.6285, 0.5526], ["O", 0.7467, 0.9338, 0.7892], ["Hf", 0.8656, 0.2597, 0.5617], ["Hf", 0.7597, 0.9791, 0.5309], ["O", 0.758, 0.2098, 0.9064], ["Al", 0.4426, 0.3607, 0.856], ["O", 0.3144, 0.9112, 0.8495], ["O", 0.7951, 0.6768, 0.9474], ["O", 0.6749, 0.7701, 0.8916], ["O", 0.3477, 0.2796, 0.828], ["O", 0.0536, 0.0222, 0.5755], ["O", 0.2147, 0.5577, 0.5794], ["O", 0.7029, 0.2037, 0.6676], ["O", 0.1106, 0.2529, 0.8], ["Hf", 0.6955, 0.0454, 0.6355], ["Hf", 0.0632, 0.8798, 0.6038], ["O", 0.943, 0.5393, 0.7805], ["Hf", 0.0078, 0.1331, 0.7685], ["O", 0.5645, 0.3975, 0.8273], ["O", 0.8848, 0.8844, 0.9789], ["O", 0.7333, 0.17, 0.5908], ["O", 0.2736, 0.7222, 0.8056], ["O", 0.1786, 0.7693, 0.5785], ["Hf", 0.2136, 0.9115, 0.7944], ["Al", 0.3137, 0.7628, 0.8567], ["O", 0.6553, 0.7798, 0.6519], ["Al", 0.6704, 0.5047, 0.7078], ["O", 0.9544, 0.7977, 0.89], ["O", 0.5598, 0.6537, 0.8033], ["O", 0.5023, 0.2281, 0.6085], ["O", 0.1578, 0.8957, 0.656], ["O", 0.3842, 0.49, 0.7795], ["Al", 0.2356, 0.1921, 0.8215], ["Al", 0.1848, 0.5234, 0.6918], ["O", 0.0468, 0.956, 0.7732], ["O", 0.2833, 0.0773, 0.7868], ["O", 0.2192, 0.6443, 0.6621], ["O", 0.3402, 0.465, 0.6922], ["Al", 0.3374, 0.3833, 0.7389], ["O", 0.5751, 0.8876, 0.8391], ["O", 0.8293, 0.3738, 0.5165], ["Hf", 0.5923, 0.1378, 0.909], ["O", 0.676, 0.1079, 0.8501], ["Hf", 0.1101, 0.2521, 0.6794], ["Hf", 0.9388, 0.4635, 0.6504], ["O", 0.5899, 0.1622, 0.972], ["O", 0.409, 0.2586, 0.7408], ["O", 0.9683, 0.2923, 0.7431]]}, "definitions": "The barrier for holes is the channel's valence edge less the insulator's, and that for electrons is the insulator's conduction edge less the channel's. By our own rule, the glass's valence edge passes over one filled level for every 20 anions, which in oxides usually puts it 0.2 to 0.7 eV under the highest, and with nitrogen can put it further. Its conduction edge passes over up to as many empty levels that are spread over fewer than ten atoms.", "run_times": ["r²SCAN and HSE06 on the channel's crystal in our DFT code (8 atoms): 279 s on 16 vCPUs (AMD EPYC).", "melt, quench and vibrations of the glass with PET-MAD, 6 runs (110 atoms): 1,183 to 3,055 s each on 4 vCPUs (AMD EPYC, Intel Xeon).", "r²SCAN relaxation of the glass in our DFT code, 6 runs (110 atoms): 103 to 421 s each on 16 vCPUs (AMD EPYC, Intel Xeon).", "levels of the glass in our DFT code, once with HSE06 and twice with dielectric-dependent PBE0, 6 runs (110 atoms): 289 to 497 s each on 16 vCPUs (AMD EPYC).", "melt and quench of the insulator on the channel with PET-MAD, 4 runs (254 atoms): 802 to 1,471 s each on 16 vCPUs (AMD EPYC, Intel Xeon).", "r²SCAN dynamics of the stack in our DFT code, 156 runs (254 atoms): 1,475 to 5,889 s each on 16 vCPUs (AMD EPYC, Intel Xeon).", "r²SCAN relaxation of the stack in our DFT code, 8 runs (254 atoms): 331 to 896 s each on 16 vCPUs (AMD EPYC)."]}